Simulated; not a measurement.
{"formula": "ScAu6Si2", "space_group": "P4/mmm", "property": "electric field gradients and quadrupole couplings", "method": {"name": "r²SCAN", "program": "dft", "known_error": "These runs use's own PAW data, which differ from the ground state's."}, "notes": ["The gradients are for atoms at rest. Vzz is the tensor's principal value of largest size. A coupling is the size of eQVzz/h, for the isotope's tabulated quadrupole moment Q (Stone, IAEA, INDC(NDS)-0833, 2021). A site's number counts its element's sites in the structure's order.", "Spin–orbit coupling is left out, which can move the gradients at and beside Au. In our tests it moved some heavy elements' by next to nothing, and Bi's in Bi₂Se₃ by over half."], "caution": "Some of these results are doubtful; see the notes after them.", "values": {"sites": {"Sc": {"Vzz_1e21_V_per_m2": -0.51, "asymmetry": 0.0, "isotope": "45Sc", "quadrupole_coupling_size_MHz": 2.71, "highest_NQR_line_MHz": 0.581}, "Au1": {"Vzz_1e21_V_per_m2": 3.21, "asymmetry": 0.0, "Vzz_axis": "along c", "isotope": "197Au", "quadrupole_coupling_size_MHz": 42.5, "highest_NQR_line_MHz": 21.2}, "Au2": {"Vzz_1e21_V_per_m2": 5.93, "asymmetry": 0.0, "Vzz_axis": "along c", "isotope": "197Au", "quadrupole_coupling_size_MHz": 78.5, "highest_NQR_line_MHz": 39.2}, "Au3": {"Vzz_1e21_V_per_m2": 3.58, "asymmetry": 0.44, "Vzz_axis": "at right angles to c", "isotope": "197Au", "quadrupole_coupling_size_MHz": 47.4, "highest_NQR_line_MHz": 24.4}, "Si": {"Vzz_1e21_V_per_m2": -0.73, "asymmetry": 0.0}}}, "structure": {"cell": {"a": 4.181, "c": 9.029}, "sites": [["Sc", "1a", 0, 0, 0], ["Au", "1b", 0, 0, 0.5], ["Au", "1d", 0.5, 0.5, 0.5], ["Au", "4i", 0, 0.5, 0.2658], ["Si", "2h", 0.5, 0.5, 0.1239]], "relaxed_in": "r²SCAN", "starting_structure": "a guess, made by putting other elements into a known structure and scaling its cell"}, "ground_state": {"method": "r²SCAN", "program": "dft", "energy_above_hull_meV_per_atom": 76, "magnetic_order": "none"}, "notes_on_the_results": {"notes": ["At Au3, a coarser mesh of k-points changes the gradient by 11%.", "By Löwdin's projections in the DFT code, Au1's d orbitals hold 9.80 electrons, and dxy + dx²−y² − (dxz + dyz)/2 − dz² is 0.00, with z along the axis of Vzz; Au2's d orbitals hold 9.76 electrons, and dxy + dx²−y² − (dxz + dyz)/2 − dz² is +0.01, with z along the axis of Vzz; Au3's d orbitals hold 9.65 electrons, and dxy + dx²−y² − (dxz + dyz)/2 − dz² is −0.08, with z along the axis of Vzz. These counts move charge from anions to cations, so they compare only between sites with like neighbours, and to about 0.03 electron. A positive imbalance makes Vzz more positive, but uneven p orbitals, which aren't counted, often outweigh it.", "The gradient at Au1, Au2 and Au3 is less sure than the known error says. Those of linear gold(I) were 11 to 38% too small, and those of square-planar gold(III) up to 1.9 mm/s off, most of all where the measured one is near zero.", "At Sc and Si, a coarser mesh of k-points may change the gradient by up to a quarter, or by 0.04 × 10²¹ V/m² where it is small."]}, "run_times": {"this_property": ["r²SCAN single point with electric field gradients (9 atoms, 2,400 k-points): 2.3 min on 4 vCPUs (Intel Xeon).", "r²SCAN single point with electric field gradients on a coarser k-mesh as a check (9 atoms, 1,210 k-points): 45 s on 4 vCPUs (Intel Xeon).", "r²SCAN single point (9 atoms, 576 k-points): 23 s on 4 vCPUs (AMD EPYC).", "Together these used 14 vCPU-minutes."]}}